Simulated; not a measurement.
{"formula": "NH6PO4", "space_group": "I-42d", "property": "refractive index and optical absorption", "method": {"name": "r²SCAN by independent particles, moved to HSE06's gap, without excitons, local fields, phonons or spin–orbit coupling", "program": "dft", "known_error": "In our tests on 54 crystals with direct gaps over 1.2 eV, it missed the refractive index measured below the gap by 3% on average, while Abbe numbers were about a quarter too high, and absorption near the edge was often only half the measured."}, "notes": ["The onsets share the error of HSE06's gap. In our tests on 19 crystals other than halides to which it gave over 6 eV, HSE06 missed the measured gap, mostly an edge of absorption, by 0.65 eV on average, and was usually too narrow.", "The remaining notes are on the crystal's structure and ground state.", "The gap in r²SCAN is typically 20 to 30% too narrow, by our tests."], "structure": {"cell": {"a": 7.371, "c": 7.633}, "sites": [["N", "4a", 0, 0, 0], ["H", "8d", 0.3551, 0.25, 0.125], ["H", "16e", -0.1136, 0.5185, 0.1736], ["P", "4b", 0, 0, 0.5], ["O", "16e", 0.0881, 0.6493, 0.8632]], "relaxed_in": "r²SCAN", "starting_structure": "a calculated one from the Materials Project"}, "values": {"refractive_index_at_long_wavelengths": 1.52, "electronic_permittivity": 2.3, "refractive_index_at_589_nm": 1.52, "refractive_index_at_589_nm_by_polarisation": {"across c": 1.55, "along c": 1.48}, "birefringence_at_long_wavelengths": 0.061, "birefringence_at_589_nm": 0.062, "abbe_number": 86, "onset_of_direct_absorption_at_1_per_μm_eV": 8.36, "onset_above_band_gap_eV": 0.94, "onset_of_direct_absorption_at_10_per_μm_eV": 9.06, "direct_absorption_at_589_nm_per_μm": 0, "efficiency_of_an_ideal_solar_cell_0.5_μm_thick_by_direct_absorption_percent": 0.0}, "measured": ["The measured refractive index is 1.48, for light polarised along c, by oil immersion, on grains (Swanson et al., NBS Circular 539, 1955).", "The measured refractive index is 1.529, for light polarised in the basal plane, by oil immersion, on grains (Swanson et al., NBS Circular 539, 1955).", "An index that is measured with visible or near-infrared light lies above its long-wavelength limit, and the more so the nearer the light is to the gap.", "Measured: refractive index 1.5 (at 1064 nm).", "Measured: refractive index 1.522 (single crystal, in the basal plane, typical value).", "Measured: refractive index 1.478 (single crystal, at 550 nm, along c).", "Measured: refractive index 1.51 (at 500 nm, 298 K).", "Measured: refractive index 1.52 (single crystal, at 694 nm, in the basal plane, 293 K).", "Measured: refractive index 1.4808 (at 546 nm, along c, 293 K).", "Measured: refractive index 1.5246 (tetragonal, at 589 nm, anisotropic crystal).", "Measured: refractive index 1.53 (at 540 nm, in the basal plane, 298 K).", "Measured: size of the birefringence 0.045 (single crystal, green light, optically negative).", "Measured: size of the birefringence 0.045 (single crystal)."], "ground_state": {"method": "r²SCAN", "program": "dft", "energy_above_hull_meV_per_atom": 6, "magnetic_order": "none"}, "notes_on_the_results": {"notes": ["Every transition is moved up by 1.21 eV, which makes the least direct gap 7.52 eV, as in HSE06. The band gap in HSE06 is 7.42 eV, and without phonons nothing is absorbed between the two.", "The transition across r²SCAN's least direct gap, at Γ, is weak: its Kane energy 2|p|²/m is 0.03 eV, as a mean over polarisations (0.05 across c and 0.00 along c). That is summed over the 3 transitions within about 0.03 eV of the lowest. The first transition at that point whose mean Kane energy is 1 eV or more lies 1.17 eV higher.", "Direct absorption that is under 1 per μm, but can still matter in a thick piece, begins at the least direct gap of 7.52 eV.", "Some polarisation reaches 1 per μm at 8.16 eV, and at 8.66 eV all of them do, a spread of 0.50 eV. By axis, it is first reached at 8.16 eV across c and 8.66 eV along c.", "Up to 15 eV, the mean ε₂, smoothed by 0.1 eV, has peaks of 2.3 at 11.3 eV, 2.6 at 12.7 eV and 2.6 at 13.8 eV.", "The remaining notes are on the crystal's structure and ground state.", "The crystal lies 6 meV per atom above another structure of this formula, one from the Materials Project in space group Fdd2, made of separate H₂PO₄ and NH₄ groups."]}, "run_times": {"this_property": ["HSE06 single point with band energies (24 atoms, 3×3×3 k-mesh, bands at 5 k-points): 14 s on 16 vCPUs (AMD EPYC).", "r²SCAN single point with independent-particle optics (24 atoms, 5×5×5 k-mesh, 97 bands, k·p interpolation between the k-points): 44 s on 4 vCPUs (AMD EPYC).", "r²SCAN single point with independent-particle optics (24 atoms, 5×5×5 k-mesh, 1 k-point for the optics, 41 empty bands): 16 s on 4 vCPUs (AMD EPYC).", "Together these used 7.7 vCPU-minutes."]}}